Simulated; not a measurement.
{"formula": "SrCaZnAsP", "space_group": "Cmc2_1", "property": "infrared spectrum", "method": {"name": "r²SCAN, from the harmonic vibrations at Γ and the Born charges", "program": "dft", "known_error": "In our tests of r²SCAN on 200 measured infrared and Raman lines of 41 crystals, half of the frequencies were within 1.6% and nine in ten within 7%, soft ones worst, but no intensity was compared with a measurement."}, "notes": ["By symmetry, the optical modes are 5A2, seen in Raman spectra alone; and 9A1 + 4B1 + 9B2, seen in both Raman and infrared spectra.", "Only a few kinds of bond are examined in naming a mode's motion, so it may also stretch others.", "The lines are at their harmonic, transverse frequencies. Stability away from Γ wasn't calculated. Intensities are areas, averaged over directions and for a mole of the formula as it's written. A relative one has the largest as 100, and is null where symmetry forbids the line. Brackets give the direction of the field that is absorbed. Only the main shares of the kinetic energy are given.", "The remaining notes are on the crystal's structure and ground state.", "The gap in r²SCAN is typically 20 to 30% too narrow, by our tests."], "caution": "Some of these results are doubtful; see the notes after them.", "values": {"infrared_active_lines": 22, "strongest_line_cm-1": 260, "its_intensity_km_per_mol": 414, "total_intensity_km_per_mol": 1957, "highest_polar_longitudinal_frequency_cm-1": 306, "lines": [{"frequency_cm-1": 82, "symmetry": "A1 (∥ c)", "relative_intensity": 3, "raman_active": true, "kinetic_energy": "Sr 59%, Zn 32%"}, {"frequency_cm-1": 83, "symmetry": "A2", "relative_intensity": null, "raman_active": true, "kinetic_energy": "Sr 67%, As 22%"}, {"frequency_cm-1": 87, "symmetry": "B2 (∥ b)", "relative_intensity": 3, "raman_active": true, "kinetic_energy": "Zn 42%, As 31%, Sr 23%"}, {"frequency_cm-1": 88, "symmetry": "A1 (∥ c)", "relative_intensity": 5, "raman_active": true, "kinetic_energy": "Zn 55%, Sr 23%, As 22%"}, {"frequency_cm-1": 99, "symmetry": "B1 (∥ a)", "relative_intensity": 3, "raman_active": true, "kinetic_energy": "Sr 65%, Zn 16%"}, {"frequency_cm-1": 109, "symmetry": "A2", "relative_intensity": null, "raman_active": true, "kinetic_energy": "Zn 41%, Sr 28%, As 26%"}, {"frequency_cm-1": 110, "symmetry": "A1 (∥ c)", "relative_intensity": 9, "raman_active": true, "kinetic_energy": "Sr 34%, As 26%, Zn 20%"}, {"frequency_cm-1": 110, "symmetry": "B2 (∥ b)", "relative_intensity": 0, "raman_active": true, "kinetic_energy": "Sr 67%, Zn 31%"}, {"frequency_cm-1": 124, "symmetry": "B2 (∥ b)", "relative_intensity": 3, "raman_active": true, "kinetic_energy": "As 46%, Zn 34%"}, {"frequency_cm-1": 134, "symmetry": "A1 (∥ c)", "relative_intensity": 0, "raman_active": true, "kinetic_energy": "Ca 35%, As 28%, Sr 18%"}, {"frequency_cm-1": 146, "symmetry": "B1 (∥ a)", "relative_intensity": 5, "raman_active": true, "kinetic_energy": "As 35%, Ca 34%, P 19%"}, {"frequency_cm-1": 149, "symmetry": "B2 (∥ b)", "relative_intensity": 44, "raman_active": true, "kinetic_energy": "Sr 60%, As 25%"}, {"frequency_cm-1": 152, "symmetry": "A1 (∥ c)", "relative_intensity": 1, "raman_active": true, "kinetic_energy": "Sr 29%, Ca 27%, As 26%"}, {"frequency_cm-1": 162, "symmetry": "A1 (∥ c)", "relative_intensity": 32, "raman_active": true, "kinetic_energy": "Zn 38%, As 38%, Ca 19%"}, {"frequency_cm-1": 174, "symmetry": "A2", "relative_intensity": null, "raman_active": true, "kinetic_energy": "Ca 75%, As 17%"}, {"frequency_cm-1": 180, "symmetry": "B2 (∥ b)", "relative_intensity": 36, "raman_active": true, "kinetic_energy": "Zn 57%, As 39%", "motion": "stretches Zn–As"}, {"frequency_cm-1": 198, "symmetry": "B2 (∥ b)", "relative_intensity": 1, "raman_active": true, "kinetic_energy": "Ca 34%, P 32%, As 27%"}, {"frequency_cm-1": 200, "symmetry": "B1 (∥ a)", "relative_intensity": 63, "raman_active": true, "kinetic_energy": "Zn 53%, As 38%", "motion": "stretches Zn–As"}, {"frequency_cm-1": 203, "symmetry": "A2", "relative_intensity": null, "raman_active": true, "kinetic_energy": "Zn 46%, As 34%, Ca 16%", "motion": "stretches Zn–As"}, {"frequency_cm-1": 226, "symmetry": "A1 (∥ c)", "relative_intensity": 19, "raman_active": true, "kinetic_energy": "Ca 47%, P 23%, As 17%"}, {"frequency_cm-1": 232, "symmetry": "A2", "relative_intensity": null, "raman_active": true, "kinetic_energy": "P 93%"}, {"frequency_cm-1": 239, "symmetry": "A1 (∥ c)", "relative_intensity": 0, "raman_active": true, "kinetic_energy": "P 72%, As 16%"}, {"frequency_cm-1": 242, "symmetry": "B2 (∥ b)", "relative_intensity": 49, "raman_active": true, "kinetic_energy": "Ca 62%, P 34%"}, {"frequency_cm-1": 247, "symmetry": "A1 (∥ c)", "relative_intensity": 85, "raman_active": true, "kinetic_energy": "P 63%, Ca 32%", "motion": "stretches Zn–P"}, {"frequency_cm-1": 260, "symmetry": "B1 (∥ a)", "relative_intensity": 100, "raman_active": true, "kinetic_energy": "P 62%, Ca 36%"}, {"frequency_cm-1": 274, "symmetry": "B2 (∥ b)", "relative_intensity": 5, "raman_active": true, "kinetic_energy": "P 50%, Ca 46%", "motion": "stretches Zn–P"}, {"frequency_cm-1": 279, "symmetry": "B2 (∥ b)", "relative_intensity": 6, "raman_active": true, "kinetic_energy": "P 67%, Ca 29%"}]}, "structure": {"cell": {"a": 4.223, "b": 16.565, "c": 6.88}, "sites": [["Sr", "4a", 0, 0.1988, 0], ["Ca", "4a", 0, 0.0244, 0.2975], ["Zn", "4a", 0, 0.4095, 0.1443], ["As", "4a", 0, 0.1642, 0.5471], ["P", "4a", 0, 0.443, 0.5058]], "relaxed_in": "r²SCAN", "starting_structure": "a calculated one from the Open Quantum Materials Database"}, "ground_state": {"method": "r²SCAN", "program": "dft", "energy_above_hull_meV_per_atom": 0, "magnetic_order": "none"}, "notes_on_the_results": {"notes": ["The second strongest line, at 247 cm⁻¹, is 85% as strong as the strongest, so a small error could make them change places.", "The Born charges, as means over directions and each element's atoms, are 2.51 for Sr, 2.00 for Ca, 1.63 for Zn, −2.98 for As and −3.17 for P. A line's dipole needn't follow from the mean Born charges, since their principal values run from 1.95 to 3.41 for Sr and from 1.41 to 2.33 for Ca."]}, "run_times": {"this_property": ["r²SCAN DFPT Γ-point phonons, permittivity and Born charges with their ground state (10 atoms, 135 k-points, further k-points of its own for the field's response): 58 s on 16 vCPUs (AMD EPYC)."]}}